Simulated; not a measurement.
{"step": "CH3C(CH2)CH3* → CH3C(CH2)CH2* + H*", "face": "RhAl(110)", "about": "Part of a network of reactions for the thermal atomic layer deposition of RhAl on itself. The slab was cut from the crystal at rev-vdW-DF2's lattice (a = 2.990 Å), and is 6.4 Å thick, with its lowest 50% of atoms held and Al and Rh outermost. In rev-vdW-DF2 it had the lowest surface energy of 8 endings of 5 low-index faces that aren't polar, each in its smallest cell, at chemical potentials midway between those of the film's equilibria with its two neighbouring solids. In rev-vdW-DF2's tests of this slab with Cl, CO and an adatom, a finer k-mesh than the energies' moved an energy of adsorption by up to 0.04 eV (2.3%), a wider cell (where the site was the same) by 0.009 eV (0.5%), and more held layers by 0.06 eV (3.7%), where the percentages are of those energies' mean size.", "method": "Plane-wave PAW DFT in our DFT code. rev-vdW-DF2 made the structures and vibrations, from starts that learned potentials proposed, and r²SCAN+rVV10, optB88-vdW and RPBE are single points on those structures. optB88-vdW is close kin to rev-vdW-DF2, so their agreement shows little, and RPBE has no dispersion, so it binds large fragments too weakly. A star marks what is adsorbed. Each fragment is alone in its cell on a clean face, where a film that grows is crowded and rough. Energies are electronic, with no zero-point energy unless they say so. The slab is Al32Rh32, with its lowest 32 atoms held, in a cell of 1.01 nm² by 25 Å, with a dipole correction. Its k-mesh is 2×2 shifted for structures and 3×3 for energies, which are extrapolated from a Gaussian smearing of 0.2 eV. Each energy had a search for lower electronic states. rev-vdW-DF2's also tested for a magnet, and the other methods have spin only where it found one. Wavenumbers are with the slab held still, so by the reduced mass the stretch of a bond to one of its atoms is too low, by up to about half where that atom is much the lighter. Reactants and products are each at their lowest found, and apart, from runs that aren't among those timed here. Free molecules and solids were relaxed in rev-vdW-DF2 too, in cells and meshes of their own, and each method has one cutoff for them and the slab. Atoms count as bonded within 1.22 times the sum of their covalent radii plus 0.1 Å, and hollows of different stacking aren't told apart.", "search": "The learned potential PET-MAD began 18 scans and 40 guesses with the bonds half made, and refined the lowest, which it also tried at 24 other places. Another learned potential climbed from 32 copies of the lowest tops. DFT tried 4 of the lowest paths, and a lower one may exist. Moves between sites and conformers are taken to be faster than the step. One calculator jumped between all these structures, which is the likely cause of any warning on its trajectory's energy.", "known_errors": ["Against 15 barriers of small molecules on Ru, Rh, Ir and NiAl, derived from measurements (three are those of functionals that match molecular beams, one of them RPBE), the mean absolute error was 0.41 eV (46% of the mean size) in rev-vdW-DF2, 0.50 (55%) in r²SCAN+rVV10, 0.35 (39%) in optB88-vdW and 0.16 (18%) in RPBE. On average rev-vdW-DF2 put the 7 from the gas 0.56 eV (77%) too low, the 5 splittings on the surface 0.29 eV (31%) too low and the 3 recombinations 0.28 eV (22%) too high. In rev-vdW-DF2, 29 differences between them of over 0.2 eV (0.87 on average) were 58% off, and 86% had the right sign. So rev-vdW-DF2 missed our pass mark (0.2 eV and 25%, with differences under 50% off and 85% right in sign). RPBE met it. Trends between faces are barely tested. No measured case had a halogen, a precursor or a large ligand, or was on Mo or a silicide.", "A random 162 steps were searched again on PET-MAD alone, about three times as hard and from another seed. In rev-vdW-DF2 its top was over 0.1 eV lower (about 14% of a typical barrier) in 24, and that much higher in 11. Only 10 of the lower ones were converged saddles that lead to the products, and those were at most 0.5 eV lower.", "As a test of the program alone, VASP made r²SCAN+rVV10 single points on the same structures for 1099 steps of smaller fragments without spin. Its barriers differed from our DFT code's by a mean 0.004 eV (0.6% of their mean size), and by at most 0.03."], "outcome": "The top is a saddle that was converged on DFT's forces, with a negative curvature along its mode. DFT relaxations from its two sides gave the structures before and after it. Those could stop at 0.05 eV/Å, so either may be a shelf and no true minimum.", "top_above_the_reactants_eV": {"rev-vdW-DF2": 0.72, "r²SCAN+rVV10": 0.72, "optB88-vdW": 0.83, "RPBE": 0.86, "range": "0.14 eV, 18% of their mean size (0.11 eV without RPBE)"}, "top_above_the_free_molecule_eV": {"rev-vdW-DF2": -0.2, "r²SCAN+rVV10": -0.38, "optB88-vdW": -0.06, "RPBE": 0.96, "range": "1.34 eV, 335% of their mean size (0.32 eV without RPBE)", "signs": "differ, but only by RPBE's"}, "reaction_energy_eV": {"rev-vdW-DF2": -0.11, "r²SCAN+rVV10": -0.16, "optB88-vdW": -0.03, "RPBE": 0.05, "range": "0.21 eV, of values near zero (0.13 eV without RPBE)", "signs": "differ, but only by RPBE's"}, "rates": {"about": "By transition-state theory, at kT/h over the highest in free energy of the top and the two sides, with no tunnelling, diffusion or count of equivalent paths. Where two fragments meet, a constant is per site, and is to be multiplied by both coverages. The adsorbate's atoms vibrate harmonically on a rigid slab, with imaginary modes and those under 50 cm⁻¹ raised to that, which understates the entropy of what is loosely bound.", "°C": [200, 300, 400], "forward": {"rev-vdW-DF2_zero_point_change_to_the_top_eV": -0.15, "rev-vdW-DF2_prefactor_over_the_top_at_300_°C_per_s": "1.0e+13", "log10_rate_constant_per_s": {"rev-vdW-DF2": [6.8, 8.0, 8.8], "r²SCAN+rVV10": [6.9, 8.0, 8.8], "optB88-vdW": [5.7, 7.0, 8.0], "RPBE": [5.4, 6.8, 7.8], "range": [1.5, 1.2, 1.0], "range_without_RPBE": [1.2, 1.0, 0.8]}}, "backward": {"rev-vdW-DF2_zero_point_change_to_the_top_eV": 0.0, "rev-vdW-DF2_prefactor_over_the_top_at_300_°C_per_s": "2.2e+13", "log10_rate_constant_per_s": {"rev-vdW-DF2": [4.3, 6.0, 7.1], "r²SCAN+rVV10": [4.0, 5.7, 6.8], "optB88-vdW": [4.1, 5.7, 6.9], "RPBE": [4.6, 6.2, 7.3], "range": [0.6, 0.5, 0.5], "range_without_RPBE": [0.3, 0.3, 0.3]}}, "from_the_gas": {"about": "Of an ideal gas that is trapped at every collision, and then either leaves or takes this step, on 15 sites a nm².", "collisions_per_site_and_s_at_10_Pa": [11000.0, 9800.0, 9000.0], "log10_chance_per_collision": {"rev-vdW-DF2": [-1.3, -1.7, -1.9], "r²SCAN+rVV10": [-0.1, -0.4, -0.7], "optB88-vdW": [-2.8, -2.9, -3.0], "RPBE": [-13.6, -11.9, -10.6], "range": [13.5, 11.5, 9.9], "range_without_RPBE": [2.7, 2.5, 2.3]}}}, "in_rev-vdW-DF2": {"apart": {"CH3C(CH2)CH3*": "C to 1 Rh (×2)", "CH3C(CH2)CH2*": "C to 1 Rh (×3)", "H*": "H to 1 Al and 2 Rh"}, "along_the_path": {"before": {"eV_against_the_top_on_the_structures_mesh": -0.74, "parting_C5–H8_Å": 1.1, "bonded": "C to 1 Rh (×2)"}, "top": {"eV_against_the_top_on_the_structures_mesh": 0.0, "parting_C5–H8_Å": 1.53, "bonded": "C to 1 Rh (×3); H to 1 Rh"}, "after": {"eV_against_the_top_on_the_structures_mesh": -0.74, "parting_C5–H8_Å": 2.62, "bonded": "C to 1 Rh (×3); H to 1 Al and 2 Rh"}}, "at_the_top": {"bonds_to_the_slab_Å": {"C1–Rh(s)": [2.22], "C4–Rh(s)": [2.38], "C5–Rh(s)": [2.31], "H8–Rh(s)": [1.63]}, "own_bonds_Å": {"C1–C4": 1.42, "C4–C5": 1.5, "C4–C9": 1.52}, "bader_charge_e": -0.18, "bader_charges_e": {"C1": -0.14, "C4": -0.06, "C5": -0.11, "C9": 0.01}, "work_function_eV": {"clean": 5.05, "with_it": 4.19}, "d_band_centre_of_the_bonded_atoms_when_clean_eV": -1.61, "largest_move_of_a_slab_atom_Å": 0.22, "wavenumbers_cm-1": "884i 60 79 101 115 201 271 298 377 399 418 572 762 785 819 907 956 977 1011 1127 1149 1234 1329 1361 1410 1415 1434 1462 1893 2900 2949 2953 2992 3008 3016 3083", "structure_Å": "C1 0.00 0.00 2.16; H2 -0.83 -0.58 2.57; H3 0.99 -0.45 2.33; C4 -0.12 1.41 2.18; C5 1.11 2.27 2.24; H6 1.98 1.69 2.59; H7 0.95 3.12 2.92; H8 2.01 3.19 1.42; C9 -1.34 2.02 2.83; H10 -2.24 1.41 2.69; H11 -1.56 3.05 2.49; H12 -1.14 2.09 3.92; Rh(s) -0.40 0.43 0.02; Rh(s) 1.29 2.82 0.01"}}, "notes": ["In RPBE the reactant lies above the free molecule at this structure, so that method's rates here mean little.", "No barrier was sought between the gas and its adsorbed state."], "run_times": ["a search for a fragment's poses with the learned potential PET-MAD (76 atoms): 226 s on 16 vCPUs (AMD EPYC).", "a search for a step's saddles with the learned potential PET-MAD (76 atoms): 973 s on 16 vCPUs (Intel Xeon).", "rev-vdW-DF2 search for a saddle and its ends in our DFT code, with the learned potential PET-MAD choosing the steps, 2 runs (76 atoms): 494 to 712 s each on 16 vCPUs (AMD EPYC).", "rev-vdW-DF2 relaxation of a slab in our DFT code (64 atoms): 21 s on 16 vCPUs (AMD EPYC).", "rev-vdW-DF2 single point on a slab in our DFT code, with a search for lower electronic states, 3 runs (64 to 76 atoms): 12 to 1,082 s each on 16 vCPUs (AMD EPYC, Intel Xeon).", "r²SCAN+rVV10 single point on a slab in our DFT code, with a search for lower electronic states, 2 runs (64 to 76 atoms): 72 to 146 s each on 16 vCPUs (AMD EPYC, Intel Xeon).", "optB88-vdW single point on a slab in our DFT code, with a search for lower electronic states, 2 runs (64 to 76 atoms): 21 to 32 s each on 16 vCPUs (AMD EPYC).", "RPBE single point on a slab in our DFT code, with a search for lower electronic states, 2 runs (64 to 76 atoms): 18 to 46 s each on 16 vCPUs (AMD EPYC, Intel Xeon).", "searches for saddles and their ends with a learned potential, and not DFT (76 atoms): 8 s on one shared H100.", "rev-vdW-DF2 force constants of an adsorbate by finite differences in our DFT code, 2 runs (76 atoms): 848 to 1,009 s each on 16 vCPUs (AMD EPYC, Intel Xeon)."]}